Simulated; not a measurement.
{"material": "amorphous Er₂Zr₂O₇ on GaN", "family": "amorphous insulators on GaN and silicon carbide", "design": {"channel": "GaN", "host": "Er", "guest": "Zr", "share": 0.5, "nitrogen": 0}, "what": "one cell of amorphous Er₂Zr₂O₇", "formula": "Er18Zr18O63", "method": "Quenched from the melt with the learned potential PET-MAD, which also gave the vibrations, and relaxed with its cell in r²SCAN (our DFT code). The gap with vibrations is from one snapshot, so its difference from the gap at rest is noisy. A gap is at Γ. It passes over one filled level for every 20 anions, and up to as many empty ones that are spread over fewer than ten atoms. The optical permittivity is from r²SCAN in VASP.", "check_against_measurements": {"summary": "Barriers for holes were compared with 18 photoemission values from three groups, mostly of simple oxides on GaN. A change of insulator within one group's values was 0.63 eV off, against 1.03 eV for predicting no change, but among the metal oxides alone it was hardly better than predicting no change. Barriers for electrons failed the same check (1.6 eV off, no better than no change), and oxynitrides, the interface's own dipole and the other properties are unchecked.", "properties": {"barrier for holes": {"bar": "missed, with an error in a change of 0.63 eV, where 0.5 was allowed and predicting no change gives 1.03", "least_change_taken_as_resolved": "0.65 eV"}}, "failed": {"barrier for electrons": "an error in a change of 1.63 eV, against a bar of 0.50 and 1.60 for predicting no change"}}, "known_limit": "Against 12 measured cases on GaN and SiC, ten of this method's conduction edges were within about 0.8 eV, as often high as low. MgO's was about 3 eV too low, and that of an oxide of Al and Ti 1.5 eV too high. So a change in the barrier for electrons between insulators was no better than predicting none. Where our DFT code holds a lanthanide's 4f shell in the core, it uses pslibrary's PAW files with an added f projector. That projector was set by agreement with VASP, so a repeat in VASP isn't wholly independent.", "caveats": ["The learned potential treated Er as Y. DFT has Er with its 4f shell in the core, so the edges leave out any 4f levels.", "By our own rule, a cell is partly crystallised if its cations' strongest Bragg peak is over half a perfect crystal's. Glassy ones have 0.15 to 0.4 of it, and some lie between.", "The hybrid's gaps of these glasses can miss those of real films by about 2 eV either way. Silica's is 9.9 eV against a measured 8.9 (Afanas'ev and Stesmans, 2000), and MgO's barriers on GaN are 2.3 eV for holes and 0.1 for electrons, against a measured 1.2 and 2.8 (Supardan and colleagues, 2019)."], "quench_ps": 13.8, "partly_crystallised": false, "density_g_cm3": 6.936, "optical_permittivity_zz": 4.119, "gap_ev": {"r2scan": 4.19, "hse06": 5.259, "dielectric_dependent_pbe0": 5.949, "dielectric_dependent_pbe0_with_vibrations": 5.612}, "cations": {"Er": {"anions_around": 6.444, "median_bond_angstrom": 2.254}, "Zr": {"anions_around": 6.333, "median_bond_angstrom": 2.126}}, "largest_force_left_ev_angstrom": 0.178, "structure_from_learned_potential": {"lattice_angstrom": [[11.234, 0.0, 0.0], [0.0, 11.234, 0.0], [0.0, 0.0, 11.234]], "sites_fractional": [["Er", 0.8853, 0.8529, 0.7208], ["O", 0.6641, 0.1799, 0.1298], ["O", 0.0155, 0.8376, 0.496], ["Zr", 0.8009, 0.3796, 0.4648], ["Er", 0.8448, 0.9319, 0.4387], ["Zr", 0.9528, 0.8108, 0.1906], ["Zr", 0.1189, 0.7049, 0.8199], ["Er", 0.8555, 0.5218, 0.993], ["O", 0.0223, 0.0692, 0.447], ["O", 0.6507, 0.4277, 0.5852], ["O", 0.4928, 0.9827, 0.2201], ["Zr", 0.065, 0.2737, 0.9886], ["O", 0.0829, 0.8821, 0.0783], ["O", 0.6459, 0.9574, 0.4213], ["O", 0.13, 0.7731, 0.2694], ["Zr", 0.0615, 0.2271, 0.5373], ["Zr", 0.9374, 0.665, 0.4967], ["O", 0.6994, 0.5132, 0.1155], ["Er", 0.5171, 0.8139, 0.3102], ["Zr", 0.2416, 0.7991, 0.1101], ["O", 0.863, 0.5239, 0.5956], ["O", 0.3543, 0.0889, 0.8166], ["O", 0.3071, 0.817, 0.4269], ["O", 0.0836, 0.5936, 0.4237], ["Zr", 0.7319, 0.6271, 0.2539], ["Er", 0.7063, 0.6213, 0.6906], ["O", 0.9293, 0.9697, 0.2672], ["O", 0.0081, 0.5604, 0.8659], ["Zr", 0.1508, 0.9257, 0.4181], ["Er", 0.5159, 0.4647, 0.4341], ["Er", 0.2955, 0.3375, 0.2631], ["O", 0.7925, 0.7614, 0.5755], ["O", 0.6666, 0.3234, 0.3655], ["O", 0.3999, 0.1711, 0.3171], ["Er", 0.3449, 0.173, 0.5063], ["Er", 0.5915, 0.1301, 0.3269], ["O", 0.9473, 0.3076, 0.3694], ["Er", 0.3573, 0.2764, 0.9057], ["O", 0.4239, 0.347, 0.732], ["O", 0.5324, 0.1503, 0.5179], ["Er", 0.0084, 0.4745, 0.2606], ["O", 0.7631, 0.7461, 0.8324], ["O", 0.2127, 0.2082, 0.6469], ["O", 0.4876, 0.7692, 0.936], ["O", 0.115, 0.1028, 0.9058], ["Zr", 0.9542, 0.4449, 0.7339], ["Zr", 0.2477, 0.6426, 0.3544], ["O", 0.9661, 0.3971, 0.0833], ["O", 0.7709, 0.4711, 0.8098], ["O", 0.8544, 0.8721, 0.0495], ["O", 0.8456, 0.5274, 0.3693], ["O", 0.8537, 0.7544, 0.3416], ["Zr", 0.858, 0.157, 0.7308], ["O", 0.6776, 0.1869, 0.7411], ["O", 0.8036, 0.0084, 0.6244], ["Zr", 0.5977, 0.3747, 0.7535], ["Er", 0.3389, 0.7823, 0.6157], ["O", 0.1741, 0.2398, 0.3995], ["O", 0.46, 0.4352, 0.2572], ["O", 0.9538, 0.1389, 0.0748], ["O", 0.4893, 0.8806, 0.6933], ["O", 0.8296, 0.0451, 0.8771], ["O", 0.2015, 0.0144, 0.2653], ["O", 0.4047, 0.2185, 0.088], ["O", 0.5829, 0.9967, 0.9318], ["O", 0.3484, 0.5996, 0.5039], ["Zr", 0.9815, 0.9921, 0.9782], ["O", 0.9328, 0.2922, 0.8404], ["Er", 0.2756, 0.4458, 0.6345], ["Er", 0.6098, 0.0203, 0.6208], ["O", 0.0158, 0.6936, 0.6728], ["Er", 0.6723, 0.8227, 0.9885], ["O", 0.2002, 0.5059, 0.2459], ["Er", 0.4004, 0.6007, 0.8977], ["O", 0.2609, 0.866, 0.7816], ["O", 0.3609, 0.72, 0.22], ["O", 0.0365, 0.8711, 0.8386], ["Zr", 0.682, 0.1397, 0.9622], ["O", 0.5974, 0.2909, 0.9239], ["O", 0.2666, 0.6253, 0.7397], ["Zr", 0.4175, 0.9235, 0.8669], ["O", 0.3571, 0.3646, 0.479], ["O", 0.0194, 0.0914, 0.6796], ["O", 0.2418, 0.984, 0.5674], ["O", 0.652, 0.7678, 0.1755], ["O", 0.8837, 0.2822, 0.5999], ["O", 0.9098, 0.6313, 0.1506], ["O", 0.5413, 0.5545, 0.7654], ["Er", 0.0336, 0.1456, 0.2599], ["O", 0.3266, 0.9404, 0.0353], ["O", 0.0856, 0.4051, 0.6204], ["Er", 0.5617, 0.3694, 0.1112], ["O", 0.225, 0.6874, 0.9764], ["O", 0.4282, 0.4439, 0.9898], ["Zr", 0.1863, 0.0477, 0.7436], ["O", 0.1857, 0.3533, 0.8879], ["O", 0.6018, 0.6384, 0.3773], ["Zr", 0.3499, 0.0712, 0.1694], ["O", 0.1647, 0.2433, 0.1413]]}, "structure_after_r2scan": {"lattice_angstrom": [[11.063, -0.037, -0.13], [-0.037, 11.069, -0.18], [-0.13, -0.18, 11.072]], "sites_fractional": [["Er", 0.8798, 0.8753, 0.7137], ["O", 0.6715, 0.1646, 0.1679], ["O", 0.9986, 0.848, 0.5205], ["Zr", 0.7836, 0.3837, 0.4749], ["Er", 0.8393, 0.9409, 0.4413], ["Zr", 0.948, 0.8068, 0.1782], ["Zr", 0.1241, 0.7071, 0.8252], ["Er", 0.8593, 0.4836, 0.9992], ["O", 0.0219, 0.0799, 0.4557], ["O", 0.6272, 0.4476, 0.5866], ["O", 0.4703, 0.9815, 0.2309], ["Zr", 0.082, 0.2843, 0.9955], ["O", 0.0751, 0.8378, 0.04], ["O", 0.6439, 0.9597, 0.4212], ["O", 0.1257, 0.7786, 0.2608], ["Zr", 0.0367, 0.235, 0.5605], ["Zr", 0.9271, 0.6695, 0.4967], ["O", 0.7154, 0.4749, 0.1294], ["Er", 0.5269, 0.818, 0.3124], ["Zr", 0.2494, 0.7832, 0.1063], ["O", 0.8368, 0.5398, 0.5901], ["O", 0.3585, 0.0739, 0.8058], ["O", 0.2764, 0.8083, 0.4656], ["O", 0.0829, 0.5972, 0.4355], ["Zr", 0.7299, 0.6181, 0.2471], ["Er", 0.6857, 0.6468, 0.6761], ["O", 0.9527, 0.9619, 0.2772], ["O", 0.0066, 0.5742, 0.8884], ["Zr", 0.1349, 0.9218, 0.4214], ["Er", 0.5086, 0.4669, 0.4195], ["Er", 0.2954, 0.3532, 0.2456], ["O", 0.7813, 0.7781, 0.5645], ["O", 0.6446, 0.3189, 0.3796], ["O", 0.3981, 0.1934, 0.2907], ["Er", 0.3066, 0.1672, 0.4668], ["Er", 0.5738, 0.1262, 0.3362], ["O", 0.9152, 0.2867, 0.3932], ["Er", 0.3626, 0.2609, 0.8757], ["O", 0.4119, 0.3806, 0.7296], ["O", 0.4851, 0.1268, 0.5107], ["Er", 0.0258, 0.4402, 0.3104], ["O", 0.7656, 0.7614, 0.8154], ["O", 0.214, 0.2372, 0.6311], ["O", 0.4901, 0.7489, 0.9378], ["O", 0.1336, 0.1122, 0.913], ["Zr", 0.9445, 0.4831, 0.733], ["Zr", 0.2444, 0.6503, 0.3616], ["O", 0.9895, 0.392, 0.1173], ["O", 0.7534, 0.4881, 0.811], ["O", 0.8423, 0.9124, 0.0595], ["O", 0.8497, 0.5203, 0.3644], ["O", 0.8585, 0.7502, 0.3313], ["Zr", 0.8349, 0.1852, 0.7677], ["O", 0.6471, 0.2101, 0.7174], ["O", 0.7942, 0.032, 0.6242], ["Zr", 0.5981, 0.3828, 0.7518], ["Er", 0.3684, 0.7407, 0.6353], ["O", 0.1405, 0.2879, 0.3781], ["O", 0.468, 0.436, 0.2258], ["O", 0.9492, 0.1331, 0.0741], ["O", 0.5075, 0.8782, 0.7022], ["O", 0.8557, 0.0265, 0.8614], ["O", 0.2086, 0.0336, 0.297], ["O", 0.4225, 0.2025, 0.0505], ["O", 0.6089, 0.9732, 0.9536], ["O", 0.3567, 0.5892, 0.4942], ["Zr", 0.0057, 0.991, 0.9653], ["O", 0.9504, 0.3312, 0.8601], ["Er", 0.2665, 0.4363, 0.6084], ["Er", 0.597, 0.0298, 0.6197], ["O", 0.0013, 0.6744, 0.6841], ["Er", 0.6872, 0.7905, 0.989], ["O", 0.1948, 0.5152, 0.2438], ["Er", 0.4007, 0.5722, 0.88], ["O", 0.2746, 0.8468, 0.7791], ["O", 0.3623, 0.7254, 0.2357], ["O", 0.0569, 0.8933, 0.8062], ["Zr", 0.7485, 0.0863, 0.0298], ["O", 0.7417, 0.2328, 0.9334], ["O", 0.2528, 0.6074, 0.7361], ["Zr", 0.4422, 0.9134, 0.8755], ["O", 0.3514, 0.3612, 0.45], ["O", 0.0127, 0.1236, 0.7019], ["O", 0.2232, 0.0069, 0.5665], ["O", 0.6417, 0.762, 0.1767], ["O", 0.8643, 0.3039, 0.6283], ["O", 0.8486, 0.6657, 0.0945], ["O", 0.5018, 0.6166, 0.7237], ["Er", 0.034, 0.1481, 0.2682], ["O", 0.3187, 0.9306, 0.032], ["O", 0.0683, 0.4223, 0.62], ["Er", 0.5779, 0.3356, 0.1059], ["O", 0.2448, 0.6644, 0.9731], ["O", 0.5176, 0.408, 0.9293], ["Zr", 0.188, 0.0281, 0.7392], ["O", 0.2236, 0.3713, 0.9396], ["O", 0.6057, 0.6377, 0.3789], ["Zr", 0.3373, 0.0813, 0.1549], ["O", 0.1831, 0.2123, 0.1419]]}, "run_times": ["r²SCAN and HSE06 on the channel's crystal in our DFT code (4 atoms): 11 s on 16 vCPUs (Intel Xeon).", "melt, quench and vibrations of the glass with PET-MAD, 6 runs (99 atoms): 2,040 to 2,109 s each on 4 vCPUs (AMD EPYC).", "r²SCAN relaxation of the glass in our DFT code, 6 runs (99 atoms): 225 to 814 s each on 16 vCPUs (AMD EPYC, Intel Xeon).", "levels of the glass in our DFT code, once with HSE06 and twice with dielectric-dependent PBE0, 6 runs (99 atoms): 215 to 430 s each on 16 vCPUs (AMD EPYC, Intel Xeon).", "melt and quench of the insulator on the channel with PET-MAD, 10 runs (276 atoms): 1,455 to 6,956 s each on 16 vCPUs (AMD EPYC).", "r²SCAN relaxation of the stack in our DFT code, 10 runs (366 atoms): 337 to 1,085 s each on 16 vCPUs (AMD EPYC, Intel Xeon)."]}